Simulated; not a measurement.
{"formula": "MgNi6P4", "space_group": "P-6m2", "property": "electric field gradients and quadrupole couplings", "method": {"name": "r²SCAN", "program": "our DFT code", "known_error": "In our tests on 74 crystals, 83 quadrupole couplings of various elements lay typically 10% from the measured ones, and within 25% four times in five, though small ones can be far off."}, "notes": ["The gradients are for atoms at rest. Vzz is the tensor's principal value of largest size. A coupling is the size of eQVzz/h, for the isotope's tabulated quadrupole moment Q (Stone, IAEA, INDC(NDS)-0833, 2021). A site's number counts its element's sites in the structure's order."], "caution": "Some of these results are doubtful; see the notes after them.", "values": {"sites": {"Mg": {"Vzz_1e21_V_per_m2": -0.51, "asymmetry": 0.0, "Vzz_axis": "along c", "isotope": "25Mg", "quadrupole_coupling_size_MHz": 2.46, "highest_NQR_line_MHz": 0.737}, "Ni1": {"Vzz_1e21_V_per_m2": 3.76, "asymmetry": 0.31, "isotope": "61Ni", "quadrupole_coupling_size_MHz": 14.7, "highest_NQR_line_MHz": 7.49}, "Ni2": {"Vzz_1e21_V_per_m2": -1.84, "asymmetry": 0.31, "isotope": "61Ni", "quadrupole_coupling_size_MHz": 7.21, "highest_NQR_line_MHz": 3.66}, "P1": {"Vzz_1e21_V_per_m2": -0.75, "asymmetry": 0.0}, "P2": {"Vzz_1e21_V_per_m2": -1.73, "asymmetry": 0.54}}}, "structure": {"cell": {"a": 6.623, "c": 3.415}, "sites": [["Mg", "1a", 0, 0, 0], ["Ni", "3j", 0.5369, 0.4631, 0], ["Ni", "3k", 0.1982, 0.8018, 0.5], ["P", "1c", "1/3", "2/3", 0], ["P", "3k", 0.8173, 0.1827, 0.5]], "relaxed_in": "r²SCAN", "starting_structure": "a calculated one from the Alexandria database"}, "ground_state": {"method": "r²SCAN", "program": "our DFT code", "energy_above_hull_meV_per_atom": 26, "magnetic_order": "none"}, "notes_on_the_results": {"notes": ["The gradient at Ni1 and Ni2 is less sure than the known error says. In our repeats of gradients over 0.3 × 10²¹ V/m² that passed our other checks, our DFT code's and VASP's sizes differed by over a quarter at 17 of 48 sites of Ni and 12 of 44 of Ir, against 4% of all others.", "At Ni1, Ni2, P1 and P2, a coarser mesh of k-points may change the gradient by up to a quarter, or by 0.04 × 10²¹ V/m² where it is small."]}, "run_times": {"this_property": ["Our DFT code, r²SCAN single point with electric field gradients (11 atoms, 1,900 k-points): 22 s on 16 vCPUs (AMD EPYC).", "Our DFT code, r²SCAN single point with electric field gradients (11 atoms, 960 k-points): 38 s on 4 vCPUs (AMD EPYC).", "Together these used 8.4 vCPU-minutes."]}}